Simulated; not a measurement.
{"formula": "Cs5CoO2Te", "space_group": "P4/mmm", "property": "electric field gradients and quadrupole couplings", "method": {"name": "r²SCAN+rVV10", "program": "dft", "known_error": "In our tests on 74 crystals, none a known magnet or with a U, 83 quadrupole couplings lay typically 10% from the measured ones, but small ones can be far off, and in four salts with nearly degenerate d orbitals Fe's Mössbauer splittings were mostly 1.6 to 3 times too large."}, "notes": ["The gradients are for atoms at rest. Vzz is the tensor's principal value of largest size. A coupling is the size of eQVzz/h, for the isotope's tabulated quadrupole moment Q (Stone, IAEA, INDC(NDS)-0833, 2021). A site's number counts its element's sites in the structure's order.", "Spin–orbit coupling is left out, which can move the gradients at and beside Te. In our tests it moved some heavy elements' by next to nothing, and Bi's in Bi₂Se₃ by over half.", "The gradients are those of the magnetic state, whose order, uneven filling of the orbitals or slight distortion can give a site a gradient or an asymmetry that the structure's symmetry forbids. Where it makes a site's atoms differ, the largest is given. An NQR line leaves out the hyperfine field of that order, which would split it.", "The remaining notes are on the crystal's structure and ground state.", "Without a U, the gap in r²SCAN+rVV10 of a compound with moments on an open d shell can be several times too narrow.", "r²SCAN+rVV10 can choose the wrong magnetic order, or give one to a crystal that really has none."], "values": {"sites": {"Cs1": {"Vzz_1e21_V_per_m2": -13.5, "asymmetry": 0.0, "isotope": "133Cs", "quadrupole_coupling_size_MHz": 1.12, "highest_NQR_line_MHz": 0.241}, "Cs2": {"Vzz_1e21_V_per_m2": -17.5, "asymmetry": 0.09, "isotope": "133Cs", "quadrupole_coupling_size_MHz": 1.45, "highest_NQR_line_MHz": 0.311}, "Co": {"Vzz_1e21_V_per_m2": 1.92, "asymmetry": 0.0, "Vzz_axis": "along c (towards a neighbouring O)", "isotope": "59Co", "quadrupole_coupling_size_MHz": 19.5, "highest_NQR_line_MHz": 4.18}, "O": {"Vzz_1e21_V_per_m2": 0.85, "asymmetry": 0.0, "isotope": "17O", "quadrupole_coupling_size_MHz": 0.528, "highest_NQR_line_MHz": 0.158}, "Te": {"Vzz_1e21_V_per_m2": -0.92, "asymmetry": 0.0}}}, "structure": {"cell": {"a": 5.917, "c": 9.473}, "sites": [["Cs", "1a", 0, 0, 0], ["Cs", "4i", 0, 0.5, 0.2779], ["Co", "1b", 0, 0, 0.5], ["O", "2g", 0, 0, 0.317], ["Te", "1c", 0.5, 0.5, 0]], "relaxed_in": "r²SCAN+rVV10", "starting_structure": "a guess, made by putting other elements into another crystal's structure, and relaxing or resizing it with learned potentials"}, "ground_state": {"method": "r²SCAN+rVV10", "program": "dft", "energy_above_hull_meV_per_atom": 0, "magnetic_order": "antiferromagnetic"}, "notes_on_the_results": {"notes": ["By Löwdin's projections, Co's d orbitals hold 7.53 electrons, and dxy + dx²−y² − (dxz + dyz)/2 − dz² is +1.15, with z along the axis of Vzz. These counts move charge from anions to cations, so they compare only between sites with like neighbours, and to about 0.03 electron. A positive imbalance makes Vzz more positive, but uneven p orbitals, which aren't counted, often outweigh it."]}, "run_times": {"this_property": ["r²SCAN+rVV10 single point with electric field gradients (18 atoms, 75 k-points, spin-polarised): 37 s on 16 vCPUs (Intel Xeon).", "r²SCAN+rVV10 single point (18 atoms, 75 k-points, spin-polarised): 17 s on 16 vCPUs (AMD EPYC).", "Together these used 14 vCPU-minutes."]}}